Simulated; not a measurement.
{"formula": "Nd2MgNi2", "space_group": "P4/mbm", "property": "plasma frequency and Fermi velocity", "method": {"name": "r²SCAN", "program": "Our DFT code and BoltzTraP2 26.3.1", "known_error": "In our tests on 28 metals, its plasma frequencies missed the measured ones by 13% in the median and were mostly too high, most of all in the magnets Fe and FeSn, at 1.7 and 2.6 times the measured."}, "notes": ["BoltzTraP2 interpolated the bands from 252 irreducible k-points. The sums over the Fermi surface are at 300 K, without spin–orbit coupling. The plasma frequency is Drude's, unscreened. All electrons are taken to have one mean free path λ, which isn't calculated. Correlations that make electrons heavier are left out.", "The remaining notes are on the crystal's structure and ground state.", "A real form can lie above another if it is made at high pressure or temperature. DFT can also misrank two forms, as r²SCAN puts rutile above anatase, and hcp Co above bcc.", "Nd is calculated as trivalent, with its 4f electrons held in the core, so their moment and levels are left out. Its PAW file is pslibrary's, regenerated with an added f projector that was set by agreement with VASP."], "structure": {"cell": {"a": 7.506, "c": 3.849}, "sites": [["Nd", "4g", 0.1757, 0.6757, 0], ["Mg", "2b", 0, 0, 0.5], ["Ni", "4h", 0.3838, 0.8838, 0.5]], "relaxed_in": "r²SCAN", "starting_structure": "a calculated one from the Materials Project"}, "values": {"plasma_frequency_eV": 3.23, "rms_fermi_velocity_1e5_m_per_s": 3.59, "resistivity_times_mean_free_path_1e-16_ohm_m2": 18.3, "lowest_plasma_frequency_eV": 3.04, "highest_plasma_frequency_eV": 3.56, "resistivity_times_mean_free_path_along_best_axis_1e-16_ohm_m2": 14.3, "resistivity_times_mean_free_path_along_worst_axis_1e-16_ohm_m2": 21.2}, "ground_state": {"method": "r²SCAN", "program": "our DFT code", "energy_above_hull_meV_per_atom": 13, "magnetic_order_without_4f_moments": "none"}, "notes_on_the_results": {"notes": ["The plasma frequency is 3.04 eV in the ab plane and 3.56 along c, with a root mean square of 3.23. On their own k-mesh, these sums have 0.67 states per eV and atom at the Fermi level.", "The resistivity times λ is 21.2 × 10⁻¹⁶ Ω m² in the ab plane and 14.3 along c, with a harmonic mean of 18.3.", "The remaining notes are on the crystal's structure and ground state.", "The crystal lies 13 meV per atom above another structure of this formula, one built by analogy with a form of Nd₂Ni₂Hg, in space group Cmmm."]}, "run_times": {"this_property": ["Our DFT code, r²SCAN single point with band energies (10 atoms, 216 k-points, bands at 48 k-points): 20 s on 4 vCPUs (AMD EPYC).", "Our DFT code, r²SCAN single point with band energies, 4 runs (10 atoms, 216 k-points): from 9 s (bands at 110 k-points) to 18 s (bands at 252 k-points) on 16 vCPUs (AMD EPYC), summing to 55 s.", "BoltzTraP2, band interpolation and Boltzmann transport, 3 runs (10 atoms): from 4 s (9 bands, 48 irreducible k-points) to 4 s (10 bands, 252 irreducible k-points) on 4 vCPUs (AMD EPYC), summing to 12 s.", "Together these used 17 vCPU-minutes."]}}